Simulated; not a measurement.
{"film": "Mo3Si", "face": "Mo₃Si(110)", "precursor": "MoF6", "co_reactants": ["Si2Cl6", "H2"], "about": "A calculated cycle of thermal atomic layer deposition (ALD), in growth on one face of the film itself, so it says nothing of nucleation on another material. Its values are calculated, and use a measurement only where they say so. The precursor and the process may never have been tried, and volatility wasn't calculated. * marks an adsorbed species, (g) a gas and (s) a solid. Formulas show which atoms are joined, and no multiple bonds.", "caveat": "In rev-vdW-DF2's tests of this slab with Cl, CO and an adatom, a finer k-mesh than the energies' moved an energy of adsorption by up to 0.008 eV (0.5%), a wider cell (where the site was the same) by 0.005 eV (0.3%), and more held layers by 0.05 eV (3.1%), where the percentages are of those energies' mean size.", "series": ["Thermal ALD on Mo₃Si(110) with Si2Cl6 and then H2, in which the metal's precursor changes", "Thermal ALD on Mo₃Si(110) from MoF6, in which the co-reactant changes", "Thermal ALD from MoF6 and Si2Cl6 and then H2, in which the film or its face changes"], "conditions": "MoF6 at 10 Pa for 2 s, then Si2Cl6 at 100 Pa for 10 s, then H2 at 100 Pa for 10 s, each followed by 5 s in vacuum.", "method": {"slab": "The slab was cut from the crystal at rev-vdW-DF2's lattice (a = 4.891 Å), and is 6.7 Å thick, with its lowest 44% of atoms held and Si outermost. In rev-vdW-DF2 it had the lowest surface energy of 15 endings of 5 low-index faces that aren't polar, each in its smallest cell, at chemical potentials midway between those of the film's equilibria with its two neighbouring solids.", "dft": "Plane-wave PAW DFT in our DFT code. Each adsorbed fragment and each step was calculated alone on a slab about 11 to 14 Å wide. Learned potentials proposed poses and paths, and rev-vdW-DF2 gave the structures and the adsorbates' harmonic vibrations. r²SCAN+rVV10, optB88-vdW and RPBE are single points on those. optB88-vdW is close kin to rev-vdW-DF2, so their agreement shows little. RPBE has no dispersion, and can leave a molecule unbound on those structures, which acts as a false barrier to its landing, so its kinetics means little for bulky precursors.", "network": "The steps were listed by rule: the loss of each ligand, the scissions of small fragments, chosen transfers of H and of ligands, and the ways to volatile products. A step outside that list may be faster. A metal complex or silane that any of our cycles doses is taken only in the pose in which it lands, even where a step makes it on the face. Some have a form that is lower by 0.2 to about 2 eV, so such a step can be far too slow.", "rates": "Harmonic transition-state theory, on the adsorbates' own modes less a saddle's lowest, with those under 50 cm⁻¹ raised to that, and ideal gases with their full entropy. There's no tunnelling, and equivalent paths count once. Diffusion and a molecule's landing in its adsorbed state are assumed to have no barrier. An atom joins or leaves a solid, with no barrier, as a bare adatom. On a flat face a lone one usually lies well above the solid, so the last ligand may leave more easily at a real step or island. A metal atom can also do so with one of the face's O, as at a kink, and in a further run with one halogen. Either can give etching, which may or may not be real. Where DFT's layers of a compound film's own elements, or of Al or Zn, gather into islands, atoms also pass straight between those and the solids, which can speed etching as well as growth, though a step's values are a lone adatom's. Other atoms first have to leave theirs.", "simulation": "Our own mean-field rate equations, with 15 sites a nm² and nothing fitted to measurements, ran from the clean face for up to 100 cycles. Residues can go on building up for thousands, so even a growth that isn't marked as still changing may later fall, or stop. By-products never return, one with a metal, Si or B but no C or H leaves no faster than its vapour pressure in that functional allows (where it isn't also a reactant, and the calculated solids and 100 Pa of O2 can make it up; RPBE's is often many powers of ten above the others', and can give false etching), and the face keeps its structure. In a cycle, residues stay on top and block the face, and a solid that their chemical potentials favour is only noted. The precursor was also run by itself, on the steps that all its cycles on this face share, and once more with its metal's carbides, nitrides, oxides and phosphides free to grow and one atomic layer of the film within reach. Any carbon of its own can also become graphite, with no barrier, in a third such run, and in no other. In those three its own O, and its N except on a nitride, are crowded as its other fragments are. No other solid has a surface of its own, so the model can miss the growth of an oxide that ends a real window. The cycles ended sooner only where they repeated exactly, or were very slow to integrate. Any others are marked as still changing if their deposit varied by over 5% plus 0.005 atoms a nm² in the last 30, unless they swing. A swing's mean can depend on the time steps. The metal and each calculated compound of the film's two elements can grow, with no barrier to nucleation or to mixing, though a bare metal atom reaches a compound only through its pure solid, and one atomic layer of the earlier film can react in each cycle, or in the whole of a reactant's run by itself. Many windows rest on that depth. Si or B that nothing takes up stays adsorbed, so its dose limits itself by assumption. Bare foreign adatoms that are under 1e-20 a site name no solid, unless the face also holds islands of them, or bare carbon chains.", "crowding": "A fragment's binding weakens as in DFT's layers of it, or of one with the same two or more atoms other than H, and steeply beyond the densest, which a small cell can make too sharp for a large ligand. Any other, and NH3, is raised by the layer's spreading pressure times its van der Waals footprint, and if it's volatile by at most its binding. Any attraction in DFT's layers is left out, unless single atoms gather into islands. A gas with a calculated vapour pressure counts as volatile above 1e-4 Pa, a sharp switch that can itself start or stop the growth. Only this cycle's own layers lend their curves, so another cycle on this face may crowd the same fragment differently. A molecule that may lie on top of the layer takes almost no room, so one that evaporates slowly can pile up past a layer. A metal complex's saddle is raised as its reactants are, and any other by the mean of its two sides. There are no hydrogen bonds between unlike species, so NH3 and H2O are hindered too much. In 5678 of our rev-vdW-DF2 calculations of a fragment or a saddle in a layer of another, made after this rule was chosen, the mean rise was 0.52 eV, and 0.80 eV by this rule, whose mean error was 0.50 eV (77% of the rises' mean size). 40% of those layers were of O, CO, Cl or F, and 75% on pure metals. A full layer can jam, since a step's products need their whole size in it, which can give a false lack of growth. Growth can be very sensitive to those sizes: making one residue 7% smaller cut one cycle's a hundredfold, and giving fragments that differ only in H their own sizes, in place of one, moved some onsets by over 200 K, in several functionals alike. The model also assumes that H crowds only H, that bare metal atoms crowd only each other, that a co-reactant's own O, N, halogen, Si, B, Al or Zn species crowd only each other (but for O beside a halide or oxide precursor), and that all the rest crowd each other. In DFT's layers those groups do crowd each other. The assumption stands in for a real layer's defects and for reactions on top of it, so the groups' amounts can add up to more than a real face holds. One further run has a single group."}, "checks_against_measurements": ["This model missed our pass mark against published processes (70% of each outcome right, and temperatures within 50 K, better than guessing their median and 75% in order). So did an earlier version, whose cases guided its changes. It ran at its own doses, on flat faces, and is fitted to no case, but wasn't built blind to any. Growth counted, self-limited or not, at any temperature that the paper tried, unless one foreign solid stayed favoured. The figures are rev-vdW-DF2's. Its new cases are too few for a pass. Of 6 processes that grew the metal, it grew it in 3, but all of those are just old cases with one more dose. In 6 that grew an oxide or a nitride, it grew no metal, but nothing else either. For 7 precursors, its temperatures of decomposition were a mean 219 K from the published ones (42% of the absolute temperature; +162 K with its sign), or 120 K (23%; +40 K) if their carbon can become graphite, against 85 K for guessing their median. Many of the published ones are only upper bounds, and one is disputed. On the old cases, which are no test of the changes, it grew the metal in 19 of the 24 that did (RPBE in 4, and rev-vdW-DF2 in 2 if every adsorbate crowds every other), and wrongly in 3 of the 11 that didn't. It was off by 78 K (16%; +58 K) in 18 lowest reported temperatures of growth, against 47 K for guessing, and by 267 K (50%; +255 K) in 8 of decomposition, or 126 K (24%; +37 K) with graphite, against 86 K. Temperatures outside 50 to 650 °C count as those ends, and without graphite 9 of the 15 precursors didn't decompose below 650 °C. Most of the processes that grew the metal burn the ligands of Ru, Rh or Ir, and none confirms the model's growth from a chloride, or of a silicide or an aluminide.", "Against the tabulated enthalpies of 26 whole reactions of 12 precursors (halides, carbonyls and RuO₄), for each molecule of precursor, the mean absolute error was 1.57 eV (47% of the mean size) in rev-vdW-DF2, 1.59 (47%) in r²SCAN+rVV10, 1.94 (57%) in optB88-vdW and 1.76 (52%) in RPBE. Every one was too far uphill in every method, so the methods' spread doesn't show this error. VASP repeated three of them in all but RPBE, and was a further 0.05 to 0.36 eV uphill (2% to 13% of the error). In rev-vdW-DF2, 93 differences between them of over 0.3 eV (5.1 on average) were 15% off, and 95% had the right sign. So rev-vdW-DF2 missed our pass mark (0.5 eV and 15%). For 3 that burn two precursors' ligands, the mean absolute error was 5.53 eV (8.9% of the mean size) in rev-vdW-DF2, 4.46 (7.1%) in r²SCAN+rVV10, 5.67 (9.1%) in optB88-vdW and 4.88 (7.8%) in RPBE. So rev-vdW-DF2 missed our pass mark (the same).", "Against 15 barriers of small molecules on Ru, Rh, Ir and NiAl, derived from measurements (three are those of functionals that match molecular beams, one of them RPBE), the mean absolute error was 0.41 eV (46% of the mean size) in rev-vdW-DF2, 0.50 (55%) in r²SCAN+rVV10, 0.35 (39%) in optB88-vdW and 0.16 (18%) in RPBE. On average rev-vdW-DF2 put the 7 from the gas 0.56 eV (77%) too low, the 5 splittings on the surface 0.29 eV (31%) too low and the 3 recombinations 0.28 eV (22%) too high. In rev-vdW-DF2, 29 differences between them of over 0.2 eV (0.87 on average) were 58% off, and 86% had the right sign. So rev-vdW-DF2 missed our pass mark (0.2 eV and 25%, with differences under 50% off and 85% right in sign). RPBE met it. Trends between faces are barely tested. No measured case had a halogen, a precursor or a large ligand, or was on Mo or a silicide.", "Against 9 binding energies of H, O and small molecules on Ru, Rh and Ir, derived from measurements, the mean absolute error was 0.33 eV (29% of the mean size) in rev-vdW-DF2, 0.49 (43%) in r²SCAN+rVV10, 0.33 (29%) in optB88-vdW and 0.29 (25%) in RPBE. In rev-vdW-DF2, all of them were too strong. RPBE's error is mostly that of NH₃ and two alkanes, which it binds too weakly or not at all. In rev-vdW-DF2, 7 differences between them of over 0.2 eV (0.61 on average) were 25% off, and 100% had the right sign. So rev-vdW-DF2 missed our pass mark (0.2 eV and 25%, with differences under 50% off and 85% right in sign). Trends between faces are barely tested. No measured case had a halogen, a precursor or a large ligand, or was on Mo or a compound."], "this_network": {"fragments": 52, "steps": {"with a saddle": 67, "with no saddle on their lowest proposed path": 3, "with an estimated top": 2, "dropped, since a fragment of theirs falls apart by itself": 2}, "layers": 9}, "how_steps_are_given": "Each functional's list is the reaction energy and the barrier (electronic, in eV), and log10 of the rate constant per second at 200, 300 and 400 °C. All are for the bare face, and count from reactants that lie apart, so crowding changes them. A rate is the constant times each reactant's coverage, and a landing's is for one site at its dose's pressure. The bonds and the prefactor are rev-vdW-DF2's, and the prefactor goes with the electronic barrier at 300 °C. The lists of fastest steps rank only scissions, chosen transfers and desorption, and not additions or most other reverse steps, which may be faster.", "cycle": {"simulation": "rev-vdW-DF2's at 350 °C", "outcome": "self-limited growth, off the film's composition", "its last cycle's balance for each Mo atom, to two figures, without traces but with side reactions, which an endless supply of gas can make huge": "11 MoF6(g) + 1.7 Si2Cl6(g) + 6.6 H2(g) → Mo(s) + 0.055 MoCl4(g) + 10 MoF5(g) + 0.12 MoF4(g) + 0.06 SiClF3(g) + 3.4 SiF4(g) + 9.9 HCl(g) + 3.2 HF(g)", "route": "One closed route along that cycle's net flows, for one unit of Mo. Others run beside it, so its net reaction needn't be the balance.", "net": {"reaction": "MoF6(g) + 3/4 Si2Cl6(g) + 9/4 H2(g) → Mo(s) + 3/2 SiF4(g) + 9/2 HCl(g)", "electronic energy, and free energy at 200, 300 and 400 °C with each gas at 1 bar, in eV": {"rev-vdW-DF2": [-2.73, -4.11, -4.4, -4.68], "r²SCAN+rVV10": [-3.07, -4.46, -4.74, -5.02], "optB88-vdW": [-2.48, -3.86, -4.15, -4.43], "RPBE": [-2.8, -4.18, -4.47, -4.75]}, "agreement": "The functionals agree on the sign at 300 °C, where they differ by up to 0.59 eV, or 13% of its mean size.", "by_other_methods": {"about": "Enthalpy at 298 K, partly from measurement. The gases and the solid's free atoms are in each method, in Gaussians, with rev-vdW-DF2's vibrations. The atoms condense by their elements' measured enthalpies of sublimation (CRC Handbook, 2000), and a compound forms from its elements in rev-vdW-DF2. It has no spin–orbit coupling, whose lowering of a heavy atom would put deposition further downhill. No rate or simulation uses it. Against the tabulated enthalpies of 12 reductions of gaseous halides and oxides by H₂, the mean absolute error was 0.46 eV (20% of the mean size) in ωB97M-V, 0.55 (23%) in ωB97M(2) and 0.35 (15%) in CCSD(T). So ωB97M-V missed our pass mark (0.5 eV and 15%). On the 26 reactions by which the slabs' methods were checked, the mean absolute error was 0.72 eV (21% of the mean size) in ωB97M-V, 0.85 (25%) in ωB97M(2) and 0.32 (9.4%) in CCSD(T). On the 3 that burn ligands, the mean absolute error was 1.68 eV (2.7% of the mean size) in ωB97M-V, 1.68 (2.7%) in ωB97M(2) and 0.32 (2.1%) in CCSD(T) (on the 1 that gave a value). No scored case had Rh or Ir.", "enthalpy_at_25_°C_eV": {"CCSD(T)": -5.84, "ωB97M-V": -5.16, "ωB97M(2)": -4.79}}}, "doses": [{"dose": "MoF6", "sum": "MoF6(g) → Mo(s) + 6 F*", "steps": [{"step": "MoF6(g) → MoF6*", "rev-vdW-DF2": [-1.98, 0.0, 3.7, 3.7, 3.7], "r²SCAN+rVV10": [-2.59, 0.0, 3.7, 3.7, 3.7], "optB88-vdW": [-2.22, 0.0, 3.7, 3.7, 3.7], "RPBE": [-1.26, 0.0, 3.7, 3.7, 3.7]}, {"step": "MoF6* → MoF5* + F*", "rev-vdW-DF2": [-1.3, 0.56, 5.3, 6.4, 7.1], "r²SCAN+rVV10": [-1.1, 0.92, 1.5, 3.2, 4.4], "optB88-vdW": [-1.13, 0.66, 4.2, 5.5, 6.3], "RPBE": [-0.77, 1.03, 0.3, 2.2, 3.6], "bonds_at_the_saddle": "Mo–F 2.58 Å", "log10_prefactor": 11.3}, {"step": "MoF5* → MoF4* + F*", "note": "In DFT further bonds parted beyond its top.", "rev-vdW-DF2": [-0.73, 0.21, 11.0, 11.4, 11.7], "r²SCAN+rVV10": [-0.6, 0.23, 10.7, 11.2, 11.5], "optB88-vdW": [-0.73, 0.21, 10.9, 11.3, 11.6], "RPBE": [-0.98, 0.12, 12.0, 12.2, 12.3], "bonds_at_the_saddle": "Mo–F 2.96 Å", "log10_prefactor": 13.2}, {"step": "MoF4* → MoF3* + F*", "rev-vdW-DF2": [-0.45, 0.13, 11.2, 11.4, 11.6], "r²SCAN+rVV10": [-0.43, 0.14, 11.1, 11.3, 11.5], "optB88-vdW": [-0.45, 0.13, 11.2, 11.4, 11.6], "RPBE": [-0.55, 0.16, 10.8, 11.1, 11.3], "bonds_at_the_saddle": "Mo–F 3.04 Å", "log10_prefactor": 12.6}, {"step": "MoF3* → MoF2* + F*", "note": "In DFT further bonds parted beyond its top.", "rev-vdW-DF2": [-0.08, 0.08, 12.7, 12.9, 13.0], "r²SCAN+rVV10": [0.05, 0.09, 12.6, 12.8, 12.9], "optB88-vdW": [-0.08, 0.1, 12.5, 12.7, 12.8], "RPBE": [-0.26, 0.0, 13.0, 13.1, 13.1], "bonds_at_the_saddle": "Mo–F 2.54 Å", "log10_prefactor": 13.6}, {"step": "MoF2* → MoF* + F*", "rev-vdW-DF2": [-0.5, 0.07, 11.7, 11.8, 11.9], "r²SCAN+rVV10": [-0.52, 0.09, 11.5, 11.6, 11.7], "optB88-vdW": [-0.49, 0.08, 11.6, 11.8, 11.9], "RPBE": [-0.54, 0.09, 11.5, 11.6, 11.8], "bonds_at_the_saddle": "Mo–F 1.99 Å", "log10_prefactor": 12.4}, {"step": "MoF* → Mo* + F*", "rev-vdW-DF2": [0.46, 1.07, 0.5, 2.5, 3.9], "r²SCAN+rVV10": [0.5, 1.11, 0.0, 2.1, 3.6], "optB88-vdW": [0.44, 1.01, 1.1, 3.0, 4.3], "RPBE": [0.49, 1.1, 0.2, 2.3, 3.7], "bonds_at_the_saddle": "Mo–F 4.24 Å", "log10_prefactor": 11.9}, {"step": "Mo* → Mo(s)", "reaction_energy_eV": {"rev-vdW-DF2": -1.19, "r²SCAN+rVV10": -1.27, "optB88-vdW": -1.19, "RPBE": -1.09}}]}, {"dose": "Si2Cl6", "sum": "3/4 Si2Cl6(g) + 6 F* → 3/2 SiF4(g) + 9/2 Cl*", "steps": [{"step": "Si2Cl6(g) → Si2Cl6*", "times": "3/4", "rev-vdW-DF2": [-0.66, 0.0, 4.7, 4.7, 4.6], "r²SCAN+rVV10": [-0.71, 0.0, 4.7, 4.7, 4.6], "optB88-vdW": [-0.74, 0.0, 4.7, 4.7, 4.6], "RPBE": [0.93, 0.93, -10.2, -8.2, -6.8]}, {"step": "Si2Cl6* → 2 SiCl3*", "times": "3/4", "note": "Its top isn't a converged saddle, but is held where a learned potential's was.", "rev-vdW-DF2": [-2.06, 0.08, 12.7, 12.8, 12.9], "r²SCAN+rVV10": [-1.88, 0.56, 7.5, 8.5, 9.2], "optB88-vdW": [-2.0, 0.24, 10.9, 11.3, 11.6], "RPBE": [-2.04, 0.69, 6.2, 7.4, 8.3], "log10_prefactor": 13.5}, {"step": "SiCl3* → SiCl2* + Cl*", "times": "3/2", "rev-vdW-DF2": [0.09, 0.33, 9.5, 10.1, 10.6], "r²SCAN+rVV10": [0.09, 0.42, 8.7, 9.4, 10.0], "optB88-vdW": [0.14, 0.35, 9.3, 10.0, 10.4], "RPBE": [0.15, 0.45, 8.3, 9.2, 9.7], "bonds_at_the_saddle": "Si–Cl 3.01 Å", "log10_prefactor": 13.1}, {"step": "SiCl2* + F* → SiCl2F*", "times": "3/2", "rev-vdW-DF2": [-0.32, 0.35, 9.1, 9.7, 10.2], "r²SCAN+rVV10": [-0.35, 0.38, 8.8, 9.5, 10.0], "optB88-vdW": [-0.35, 0.32, 9.4, 10.0, 10.4], "RPBE": [-0.25, 0.34, 9.2, 9.8, 10.2], "bonds_at_the_saddle": "F–Si 2.43 Å", "log10_prefactor": 12.8}, {"step": "SiCl2F* → SiClF* + Cl*", "times": "3/2", "rev-vdW-DF2": [0.17, 0.36, 9.3, 9.9, 10.4], "r²SCAN+rVV10": [0.19, 0.45, 8.4, 9.2, 9.8], "optB88-vdW": [0.23, 0.39, 9.0, 9.7, 10.2], "RPBE": [0.28, 0.5, 7.8, 8.7, 9.3], "bonds_at_the_saddle": "Si–Cl 3.13 Å", "log10_prefactor": 13.1}, {"step": "SiClF* + F* → SiClF2*", "times": "3/2", "rev-vdW-DF2": [-0.41, 0.27, 10.0, 10.5, 10.9], "r²SCAN+rVV10": [-0.46, 0.29, 9.8, 10.4, 10.7], "optB88-vdW": [-0.44, 0.24, 10.3, 10.8, 11.1], "RPBE": [-0.37, 0.23, 10.4, 10.9, 11.2], "bonds_at_the_saddle": "Si–F 2.64 Å", "log10_prefactor": 12.9}, {"step": "SiClF2* → SiF2* + Cl*", "times": "3/2", "rev-vdW-DF2": [0.35, 0.45, 8.4, 9.3, 9.9], "r²SCAN+rVV10": [0.37, 0.49, 8.0, 8.9, 9.6], "optB88-vdW": [0.38, 0.46, 8.4, 9.2, 9.8], "RPBE": [0.32, 0.39, 9.1, 9.8, 10.3], "bonds_at_the_saddle": "Si–Cl 3.23 Å", "log10_prefactor": 13.2}, {"step": "SiF2* + F* → SiF3*", "times": "3/2", "rev-vdW-DF2": [-0.35, 0.08, 11.5, 11.7, 11.8], "r²SCAN+rVV10": [-0.41, 0.11, 11.2, 11.4, 11.6], "optB88-vdW": [-0.4, 0.08, 11.5, 11.6, 11.7], "RPBE": [-0.32, 0.17, 10.6, 10.9, 11.1], "bonds_at_the_saddle": "Si–F 2.72 Å", "log10_prefactor": 12.4}, {"step": "SiF3* + F* → SiF4*", "times": "3/2", "rev-vdW-DF2": [0.43, 1.08, 0.5, 2.5, 3.9], "r²SCAN+rVV10": [0.26, 1.06, 0.8, 2.7, 4.1], "optB88-vdW": [0.44, 1.1, 0.4, 2.4, 3.8], "RPBE": [0.26, 1.31, -1.9, 0.5, 2.2], "bonds_at_the_saddle": "Si–F 2.03 Å", "log10_prefactor": 12.0}, {"step": "SiF4* → SiF4(g)", "times": "3/2", "rev-vdW-DF2": [0.21, 0.21, 13.0, 13.1, 13.1], "r²SCAN+rVV10": [0.28, 0.28, 12.4, 12.7, 12.9], "optB88-vdW": [0.29, 0.29, 12.2, 12.6, 12.8], "RPBE": [-0.1, 0.0, 13.0, 13.1, 13.1], "log10_prefactor": 15.0}]}, {"dose": "H2", "sum": "9/4 H2(g) + 9/2 Cl* → 9/2 HCl(g)", "steps": [{"step": "H2(g) → H2*", "times": "9/4", "rev-vdW-DF2": [-0.38, 0.0, 5.8, 5.7, 5.7], "r²SCAN+rVV10": [-0.45, 0.0, 5.8, 5.7, 5.7], "optB88-vdW": [-0.32, 0.0, 5.8, 5.7, 5.7], "RPBE": [-0.16, 0.0, 4.8, 4.7, 4.7]}, {"step": "H2* → 2 H*", "times": "9/4", "rev-vdW-DF2": [0.2, 0.24, 10.7, 11.1, 11.3], "r²SCAN+rVV10": [0.16, 0.26, 11.1, 11.4, 11.6], "optB88-vdW": [0.27, 0.27, 9.9, 10.4, 10.7], "RPBE": [0.3, 0.3, 9.7, 10.2, 10.6], "bonds_at_the_saddle": "H–H 1.39 Å", "log10_prefactor": 13.2}, {"step": "Cl* + H* → HCl*", "times": "9/2", "rev-vdW-DF2": [0.87, 0.92, 4.7, 6.5, 7.7], "r²SCAN+rVV10": [0.9, 0.96, 4.3, 6.1, 7.4], "optB88-vdW": [0.83, 0.88, 5.1, 6.8, 8.0], "RPBE": [0.72, 0.74, 6.5, 8.0, 9.1], "bonds_at_the_saddle": "Cl–H 1.33 Å", "log10_prefactor": 14.6}, {"step": "HCl* → HCl(g)", "times": "9/2", "rev-vdW-DF2": [0.29, 0.29, 11.6, 12.0, 12.2], "r²SCAN+rVV10": [0.32, 0.32, 11.2, 11.7, 12.0], "optB88-vdW": [0.3, 0.3, 11.5, 11.9, 12.2], "RPBE": [-0.12, 0.0, 13.0, 13.1, 13.1], "log10_prefactor": 14.5}]}]}, "competing_reactions": {"fastest_steps_of_each_reactant_and_ligand": {"MoF6*": [{"step": "MoF6* → MoF5* + F*", "values": "as above"}, {"step": "MoF6* + Si* → MoF5* + SiF*", "rev-vdW-DF2": [-1.22, 0.73, 4.2, 5.5, 6.5], "r²SCAN+rVV10": [-1.07, 0.99, 1.4, 3.3, 4.6], "optB88-vdW": [-1.09, 0.78, 3.7, 5.2, 6.2], "RPBE": [-0.75, 1.11, 0.2, 2.2, 3.7], "bonds_at_the_saddle": "Mo–F 2.15 Å, F–Si 2.27 Å", "log10_prefactor": 12.0}, {"step": "MoF6* + SiCl3* → MoF5* + SiCl3F*", "note": "Its top is the highest of several saddles.", "rev-vdW-DF2": [-0.42, 0.96, 0.4, 2.2, 3.5], "r²SCAN+rVV10": [-0.41, 0.98, 0.2, 2.0, 3.3], "optB88-vdW": [-0.3, 1.04, -0.4, 1.5, 2.9], "RPBE": [-0.13, 1.74, -7.9, -4.7, -2.4], "bonds_at_the_saddle": "Mo–F 1.94 Å, F–Si 2.41 Å", "log10_prefactor": 10.7}, {"step": "MoF6* → MoF6(g)", "rev-vdW-DF2": [1.98, 1.98, -5.2, -1.6, 0.8], "r²SCAN+rVV10": [2.59, 2.59, -11.7, -7.0, -3.8], "optB88-vdW": [2.22, 2.22, -7.8, -3.8, -1.0], "RPBE": [1.26, 1.26, 2.5, 4.7, 6.2], "log10_prefactor": 15.7}], "Si2Cl6*": [{"step": "Si2Cl6* → 2 SiCl3*", "values": "as above"}, {"step": "Si2Cl6* → SiCl2SiCl3* + Cl*", "note": "Its top is the highest of several saddles.", "rev-vdW-DF2": [-1.39, 0.02, 11.9, 12.0, 12.0], "r²SCAN+rVV10": [-1.23, 0.07, 11.5, 11.6, 11.7], "optB88-vdW": [-1.33, 0.05, 11.6, 11.7, 11.8], "RPBE": [-1.27, 0.13, 10.8, 11.1, 11.2], "bonds_at_the_saddle": "Si–Cl 2.13 Å", "log10_prefactor": 12.2}, {"step": "Si2Cl6* → Si2Cl6(g)", "rev-vdW-DF2": [0.66, 0.66, 10.9, 11.9, 12.6], "r²SCAN+rVV10": [0.71, 0.71, 10.4, 11.5, 12.3], "optB88-vdW": [0.74, 0.74, 10.0, 11.2, 12.0], "RPBE": [-0.93, 0.0, 13.0, 13.1, 13.1], "log10_prefactor": 17.7}], "H2*": [{"step": "H2* → H2(g)", "rev-vdW-DF2": [0.38, 0.38, 11.6, 12.2, 12.5], "r²SCAN+rVV10": [0.45, 0.45, 10.9, 11.5, 12.0], "optB88-vdW": [0.32, 0.32, 12.2, 12.6, 12.9], "RPBE": [0.16, 0.16, 13.0, 13.1, 13.1], "log10_prefactor": 15.5}, {"step": "H2* → 2 H*", "values": "as above"}, {"step": "H2* + F* → HF* + H*", "rev-vdW-DF2": [1.24, 1.24, 0.5, 2.7, 4.1], "r²SCAN+rVV10": [1.24, 1.26, -0.3, 1.9, 3.5], "optB88-vdW": [1.33, 1.33, -0.5, 2.2, 4.0], "RPBE": [1.23, 1.28, -0.4, 1.8, 3.4], "bonds_at_the_saddle": "H–H 1.05 Å, H–F 1.21 Å", "log10_prefactor": 13.6}]}, "the_precursor_alone": {"about": "One dose and purge of the precursor on the clean face at 400 °C, in rev-vdW-DF2's simulation.", "gases_given_off_less_taken_up_per_nm2": {"MoF6(g)": -9.8, "MoF5(g)": 5.2, "SiF4(g)": 3.8, "MoF4(g)": 0.13}, "left_on_each_nm2": {"F*": 18}, "one_of_its_routes": "MoF6(g) → MoF5(g) + F*", "steps": [{"step": "MoF6(g) → MoF6*", "values": "as above"}, {"step": "MoF6* → MoF5* + F*", "values": "as above"}, {"step": "MoF5* → MoF5(g)", "rev-vdW-DF2": [2.89, 2.89, -10.7, -5.5, -1.9], "r²SCAN+rVV10": [3.13, 3.13, -13.2, -7.6, -3.7], "optB88-vdW": [2.91, 2.91, -11.0, -5.7, -2.1], "RPBE": [1.48, 1.48, 4.3, 6.9, 8.6], "log10_prefactor": 19.9}]}, "by_thermodynamics": {"about": "Each reactant's most favourable overall reaction by itself or with the film, whatever its rate, among the calculated solids and this network's gases, by rev-vdW-DF2's free energy at 300 °C.", "MoF6": {"reaction": "3/2 Mo3Si(s) + MoF6(g) → 11/2 Mo(s) + 3/2 SiF4(g)", "electronic energy, and free energy at 200, 300 and 400 °C with each gas at 1 bar, in eV": {"rev-vdW-DF2": [-4.13, -4.45, -4.52, -4.59], "r²SCAN+rVV10": [-4.44, -4.76, -4.83, -4.9], "optB88-vdW": [-4.38, -4.7, -4.77, -4.84], "RPBE": [-3.94, -4.26, -4.34, -4.4]}, "agreement": "The functionals agree on the sign at 300 °C, where they differ by up to 0.49 eV, or 11% of its mean size."}, "Si2Cl6": {"reaction": "5/8 Mo3Si(s) + Si2Cl6(g) → 3/8 Mo5Si3(s) + 3/2 SiCl4(g)", "electronic energy, and free energy at 200, 300 and 400 °C with each gas at 1 bar, in eV": {"rev-vdW-DF2": [-0.46, -0.73, -0.78, -0.82], "r²SCAN+rVV10": [-0.54, -0.81, -0.86, -0.91], "optB88-vdW": [-0.35, -0.62, -0.67, -0.72], "RPBE": [-0.49, -0.76, -0.81, -0.86]}, "agreement": "The functionals agree on the sign at 300 °C, where they differ by up to 0.19 eV, or 24% of its mean size."}, "H2": "none"}, "decomposition_in_the_gas": {"method": "Single points in Gaussian bases in our DFT code, on PBE0-D3(BJ) structures, for the single steps that a search with the learned potential OrbMol-v2 found likeliest. Saddles have transition-state theory's rates, and bonds that break without one a ceiling, from rejoining at every collision. The rates are for 10 Pa of the vapour in 100 Pa of N2, and are forward ones alone, so less is lost where the products rejoin. Surfaces, chains and routes of several steps aren't counted, and can be far faster. Against 5 measured rates of silanes' and aluminium alkyls' eliminations at high pressure, the rates were off by a mean factor of 18.1 in ωB97M-V, 19.8 in PBE0-D3(BJ) and 86.0 in r²SCAN-D4. As free-energy barriers, in ωB97M-V, 8 differences between them of over 0.2 eV (0.68 on average) were 29% off, and 100% had the right sign. So ωB97M-V missed our pass mark (tenfold, with differences under 50% off and 85% right in sign). No transition metal's rate was checked, nor the slowing at low pressure. These rates aren't in the simulation.", "MoF6": {"fastest_at_400_°C": "MoF6 → MoF5 + F", "log10 of a ceiling on the calculated channels' forward rate per second at 200, 300 and 400 °C": {"ωB97M-V": [-19.4, -12.8, -8.2], "PBE0-D3(BJ)": [-20.0, -13.2, -8.6], "r²SCAN-D4": [-26.0, -18.2, -12.8], "ωB97M(2)": [-21.4, -14.5, -9.6], "CCSD(T)": [-19.9, -13.2, -8.6]}}, "Si2Cl6": {"fastest_at_400_°C": "Si2Cl6 → SiCl4 + SiCl2", "log10 of the calculated channels' forward rate per second at 200, 300 and 400 °C": {"ωB97M-V": [-7.2, -3.5, -1.0], "PBE0-D3(BJ)": [-7.7, -3.9, -1.3], "r²SCAN-D4": [-7.7, -4.0, -1.3], "ωB97M(2)": [-8.3, -4.4, -1.7], "CCSD(T)": [-8.8, -4.8, -2.1]}}, "H2": {"fastest_at_400_°C": "H2 → 2 H", "log10 of a ceiling on the calculated channels' forward rate per second at 200, 300 and 400 °C": {"ωB97M-V": [-39.8, -31.6, -25.8], "PBE0-D3(BJ)": [-38.0, -30.1, -24.5], "r²SCAN-D4": [-39.4, -31.3, -25.6], "ωB97M(2)": [-39.8, -31.6, -25.8], "CCSD(T)": [-40.2, -31.9, -26.1]}}}}, "simulated_growth": {"about": "Simulated every 25 °C. Growth is the metal's atoms a nm² in the last cycle, and counts from 0.15. It's unlimited, as in chemical vapour deposition, if it's over 30 or if a dose of the precursor by itself still deposits over a quarter as much after 200 to 1,900 s of it, on the shared steps, which lack any traps or routes that this cycle's add. That deposit may then still be changing, by tenfold or more. What one reactant deposits otherwise is named at about that share, and etching is a net loss of the metal. Such rates assume an endless supply of gas. Self-limited growth needn't be saturated, since the cycle may clear the residues that stop a reactant by itself. A window is where growth is self-limited, the metal's share of the deposit is within 9 at.% of the film's, the precursor doesn't go on depositing with its residues, and no foreign solid is named. One is named only if it's favoured at the end of every dose (in unlimited growth, of the precursor's), among the elements and the incomplete set of compounds, nearly all binary, that were calculated. The face also has to hold over one atom a nm² of each of its foreign elements, even if only in whole ligands, so a solid may be favoured within a window too. Of several, the one that gains most for each of its atoms is named, though another may be more stable. Where the cycles swing, and no solid passes that test in all of them, one that passes it in over half of them is named. All four functionals put every checked deposition from a halide, a carbonyl or RuO4 too far uphill, by about half of its enthalpy's mean size, so a lack of growth, or etching, may be false even where they agree.", "doubt": "MoF4 leaves as fast as its vapour pressure in the model allows at 200 °C in r²SCAN+rVV10. That rate is an upper bound, and the pressure can be several powers of ten off, so any etching, onset or end of growth there is unsure. Near or below the simulated amounts of F*, DFT's layers rebuild the face or react, so their saturation is unsure, and a real face may go on reacting.", "rev-vdW-DF2": {"outcomes": {"50 to 275 °C": "no growth of Mo3Si", "300 to 500 °C": "self-limited growth, off the film's composition", "525 to 650 °C": "etching; a dose converts or removes nearly all of the main solid within reach, so the amounts may depend on that assumed depth"}, "°C": [100, 150, 200, 250, 300, 350, 400], "Mo in a cycle": [0, 0, 0, 0.033, 0.23, 0.79, 1.5], "Si in a cycle": [-0.0065, 0, 0, 0, 0, 0, 0], "Mo from the precursor alone": [0, 0, 0, 0, 0, 0, 0], "still_changing_in_the_last_cycle": "75 °C", "at_275_°C_where_the_cycles_give_no_growth": {"left_on_each_nm2": {"F*": 6.5}, "most_limiting_step": "MoF* → Mo* + F*, in the dose and purge of MoF6. Its barrier on the bare face is 1.07 eV. Made ten times faster both ways, it raises the growth a few cycles later from 0.093 to 0.58, the most of 21 tried that pile up no residue. Over the last 20 of 200 more cycles the mean growth is 0.58 with that haste, and 0.093 without. It makes a bare adatom, which real growth may not need."}}, "r²SCAN+rVV10": {"outcomes": {"50 to 300 °C": "no growth of Mo3Si", "325 to 450 °C": "self-limited growth, off the film's composition", "475 °C": "self-limited growth; a dose converts or removes nearly all of the main solid within reach, so the amounts may depend on that assumed depth", "500 to 650 °C": "self-limited growth, off the film's composition; a dose converts or removes nearly all of the main solid within reach, so the amounts may depend on that assumed depth"}, "°C": [100, 150, 200, 250, 300, 350, 400], "Mo in a cycle": [0, 0.089, 0, 0.03, 0.12, 0.32, 0.66], "Si in a cycle": [0, -0.01, 0, 0, 0, 0, 0], "Mo from the precursor alone": [0, 0, 0, 0, 0, 0, 0], "where_the_layer_swings_from_cycle_to_cycle_so_that_the_last_ones'_mean_is_given": "500 °C", "at_300_°C_where_the_cycles_give_no_growth": {"left_on_each_nm2": {"F*": 6.6}, "most_limiting_step": "MoF* → Mo* + F*, in the dose and purge of MoF6. Its barrier on the bare face is 1.11 eV. Made ten times faster both ways, it raises the growth a few cycles later from 0.12 to 0.7, the most of 23 tried that pile up no residue. Over the last 20 of 200 more cycles the mean growth is 0.7 with that haste, and 0.12 without. It makes a bare adatom, which real growth may not need."}}, "optB88-vdW": {"outcomes": {"50 to 275 °C": "no growth of Mo3Si", "300 to 475 °C": "self-limited growth, off the film's composition", "500 °C": "no growth of Mo3Si", "525 °C": "etching", "550 to 650 °C": "etching; a dose converts or removes nearly all of the main solid within reach, so the amounts may depend on that assumed depth"}, "°C": [100, 150, 200, 250, 300, 350, 400], "Mo in a cycle": [0, 0, 0, 0.041, 0.23, 0.72, 1.3], "Si in a cycle": [-0.015, 0, 0, 0, 0, 0, 0], "Mo from the precursor alone": [0, 0, 0, 0, 0, 0, 0], "at_275_°C_where_the_cycles_give_no_growth": {"left_on_each_nm2": {"F*": 7.0}, "most_limiting_step": "MoF* → Mo* + F*, in the dose and purge of MoF6. Its barrier on the bare face is 1.01 eV. Made ten times faster both ways, it raises the growth a few cycles later from 0.11 to 0.62, the most of 20 tried that pile up no residue. Over the last 20 of 200 more cycles the mean growth is 0.62 with that haste, and 0.11 without. It makes a bare adatom, which real growth may not need."}}, "RPBE": {"outcomes": {"50 to 400 °C": "no growth of Mo3Si", "425 to 575 °C": "self-limited growth, off the film's composition", "600 °C": "no growth of Mo3Si", "625 to 650 °C": "etching"}, "°C": [100, 150, 200, 250, 300, 350, 400], "Mo in a cycle": [0, 0.0056, 0, 0, 0, 0.017, 0.1], "Si in a cycle": [0, -0.011, 0, 0, 0, 0, 0], "Mo from the precursor alone": [0.0053, 0, 0, 0, 0, -0.005, -0.017], "earlier_cycles_that_did_grow_where_the_last_doesn't,_if_ten_or_more": {"200 °C": 11}, "at_400_°C_where_the_cycles_give_no_growth": {"left_on_each_nm2": {"F*": 5.2, "Mo*": 0.081}, "most_limiting_step": "F* + H* → HF*, in the dose and purge of H2. Its barrier on the bare face is 1.42 eV. Made ten times faster both ways, it raises the growth a few cycles later from 0.1 to 0.51, the most of 6 tried that pile up no residue. Over the last 20 of 200 more cycles the mean growth is 0.51 with that haste, and 0.1 without."}}, "rev-vdW-DF2, if every adsorbate crowds every other": {"50 to 325 °C": "no growth of Mo3Si", "350 to 500 °C": "self-limited growth, off the film's composition", "525 °C": "etching", "550 to 650 °C": "etching; a dose converts or removes nearly all of the main solid within reach, so the amounts may depend on that assumed depth"}, "rev-vdW-DF2, if a metal atom can join or leave the film with one halogen, as at a kink": {"50 to 75 °C": "no growth of Mo3Si", "100 to 300 °C": "self-limited growth, off the film's composition", "325 to 350 °C": "etching", "375 to 650 °C": "etching; a dose converts or removes nearly all of the main solid within reach, so the amounts may depend on that assumed depth"}}, "one_simulated_cycle": {"about": "Cycle 5 of rev-vdW-DF2's simulation at 350 °C, on each nm². Only the largest amounts are given.", "doses": [{"dose": "MoF6", "gases_given_off_less_taken_up": {"MoF6(g)": -9.0, "MoF5(g)": 8.0, "MoF4(g)": 0.098}, "left_after_its_purge": {"F*": 18}, "change_in_solids": {"Mo(s)": 0.83}}, {"dose": "Si2Cl6", "gases_given_off_less_taken_up": {"SiF4(g)": 2.6, "Si2Cl6(g)": -1.3, "SiClF3(g)": 0.047, "MoCl4(g)": 0.043}, "left_after_its_purge": {"F*": 7.1, "Cl*": 4.8, "MoCl3*": 0.91, "MoCl2*": 0.13}, "change_in_solids": {"Mo(s)": -1.1}}, {"dose": "H2", "gases_given_off_less_taken_up": {"HCl(g)": 7.8, "H2(g)": -5.2, "HF(g)": 2.5}, "left_after_its_purge": {"F*": 4.5}, "change_in_solids": {"Mo(s)": 1.0}}]}, "simulated_window_up_to_400_°C": {"rev-vdW-DF2": "none", "r²SCAN+rVV10": "none", "optB88-vdW": "none", "RPBE": "none", "agreement": "No functional has one.", "rev-vdW-DF2, if every adsorbate crowds every other": "none", "rev-vdW-DF2, if a metal atom can join or leave the film with one halogen, as at a kink": "none", "self-limited growth, without the window's other conditions": {"rev-vdW-DF2": "300 to 400 °C", "r²SCAN+rVV10": "325 to 400 °C", "optB88-vdW": "300 to 400 °C", "RPBE": "none"}}}